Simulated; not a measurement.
{"formula": "Sr4Pd4Sn3", "space_group": "C2/c", "property": "relaxed structure and formation energy", "method": {"name": "r²SCAN", "program": "dft", "known_error": "On alloys and other crystals with few anions or none in our tests, it missed measured formation enthalpies by 0.05 eV per atom and volumes by 1.5% on average. Its competing phases and elements may have used any of our builds. Put on one zero, their energies agreed within 0.13 meV per atom in nine of ten, but about one magnetic run in fifty ended in another state."}, "notes": ["A learned potential took the relaxation's first steps, and DFT finished it. No distortion of lower symmetry was looked for, except any that an order of spins or orbitals brings, so the crystal may be unstable against one.", "The values with spin–orbit coupling rest on a further run, with no atom moved. All the others leave it out.", "The hull is built from a list of measured and predicted phases of these elements, in the same method. Most of those were relaxed by a learned potential and then loosely by DFT, which in a few left the potential's cell as it was.", "In our tests the cohesive energies of 22 transition metals missed by 0.4 eV per atom on average, and a compound carries its elements' errors in proportion.", "The states at the Fermi level are averaged over about 0.1 eV.", "A label such as Sr1 counts that element's sites, in the structure's order.", "The formation energy is relative to fcc Sr (ferromagnetic in r²SCAN, unlike the real metal; the moments lower that metal by about 8 meV per Sr atom), fcc Pd (ferromagnetic in r²SCAN, unlike the real metal; the moments lower that metal by about 10 meV per Pd atom) and grey Sn.", "Our list of phases has no other structure of this formula, so none was compared.", "r²SCAN puts grey tin, the reference for Sn, about 0.1 eV per atom too far below white tin, the metal (against the real difference in Mehl et al., arXiv:2010.07168). So a metal's formation energy can be about 0.1 eV too high for each Sn atom, as our fit to measured intermetallics also finds, with a wide scatter. That changes its energy above the hull only where elemental Sn is a competing phase."], "values": {"formation_energy_eV_per_atom": -0.803, "energy_above_hull_meV_per_atom": 0, "cohesive_energy_eV_per_atom": 3.84, "band_gap_eV": 0.0, "states_at_fermi_level_per_eV_per_atom": 0.42, "unenhanced_sommerfeld_coefficient_mJ_per_K2_per_mol_of_atoms": 0.99, "density_g_per_cm3": 6.63, "volume_Å3_per_atom": 25.79, "magnetic_order": "none", "formation_energy_with_spin_orbit_eV_per_atom": -0.8, "band_gap_with_spin_orbit_eV": 0.0, "states_at_fermi_level_with_spin_orbit_per_eV_per_atom": 0.42, "dimensions_of_bonding": 3, "is_polar": false, "nearest_neighbours_Å": {"Pd–Sn": 2.66, "Sr–Pd": 3.09}, "neighbours": {"Sr1": "5 Pd at 3.09 to 3.49 Å, 5 Sn at 3.31 to 3.71 Å and 3 Sr (1 at 3.69, 1 at 3.80 and 1 at 3.87 Å)", "Sr2": "7 Pd at 3.09 to 3.81 Å, 5 Sn at 3.34 to 3.82 Å and 2 Sr at 3.73 and 3.87 Å [1 more Sn at 4.49 Å]", "Pd1": "3 Sn (1 at 2.78, 1 at 2.80 and 1 at 2.83 Å), 6 Sr at 3.09 to 3.49 Å and 1 Pd at 3.15 Å", "Pd2": "3 Sn (1 at 2.66, 1 at 2.68 and 1 at 2.69 Å), 1 Pd at 3.01 Å and 6 Sr at 3.09 to 3.81 Å", "Sn1": "4 Pd (2 at 2.78 and 2 at 2.80 Å) and 8 Sr at 3.58 to 3.71 Å [distorted icosahedron]", "Sn2": "4 Pd at 2.66 to 2.83 Å and 5 Sr at 3.31 to 3.49 Å [1 more Sr at 3.82 Å]"}, "lowest_mixture_of_other_formulas": [{"formula": "SrPdSn", "space_group": "P2_1/c", "share_of_atoms": 0.545, "formation_energy_eV_per_atom": -0.808, "structure_is_from": "Alexandria"}, {"formula": "Sr2Pd2Sn", "space_group": "Fdd2", "share_of_atoms": 0.455, "formation_energy_eV_per_atom": -0.787, "structure_is_from": "our own calculations"}], "energy_above_that_mixture_meV_per_atom": -4}, "structure": {"cell": {"a": 22.812, "b": 6.285, "c": 8.569, "beta": 112.56}, "sites": [["Sr", "8f", 0.0655, 0.1485, 0.4602], ["Sr", "8f", 0.1713, 0.3851, 0.9276], ["Pd", "8f", 0.0622, 0.3703, 0.1002], ["Pd", "8f", 0.2195, 0.1452, 0.6076], ["Sn", "4e", 0, 0.6358, 0.25], ["Sn", "8f", 0.1727, 0.1255, 0.2691]], "relaxed_in": "r²SCAN", "before_relaxation": {"source": "a guess, made by putting other elements into another crystal's structure, and relaxing or resizing it with learned potentials", "space_group": "C2/c", "cell": {"a": 22.541, "b": 6.372, "c": 8.511, "beta": 111.56}, "sites": [["Sr", "8f", 0.0654, 0.1504, 0.4584], ["Sr", "8f", 0.171, 0.3873, 0.9144], ["Pd", "8f", 0.0627, 0.3694, 0.0992], ["Pd", "8f", 0.2177, 0.1521, 0.6018], ["Sn", "4e", 0, 0.6357, 0.25], ["Sn", "8f", 0.1736, 0.1249, 0.2626]]}}, "notes_on_the_results": {"notes": ["No lower state came from starting with parallel or opposed spins."]}, "run_times": {"relaxation_and_ground_state": ["The learned potential PET-MAD, first guess at the structure, which DFT may not use (22 atoms): 14 s on 4 vCPUs (AMD EPYC).", "r²SCAN single point, 12 runs: from 13 s (22 atoms, 72 k-points, light settings) to 82 s (44 atoms, 36 k-points, spin-polarised, light settings) on 16 vCPUs, summing to 6.2 min.", "r²SCAN relaxation (22 atoms, 80 k-points, 5 steps): 33 s on 16 vCPUs (AMD EPYC).", "r²SCAN single point with band energies (22 atoms, 100 k-points, bands at 112 k-points): 43 s on 16 vCPUs (AMD EPYC).", "r²SCAN single point with density of states (22 atoms, 48 k-points, 384-point k-mesh for the density of states): 30 s on 16 vCPUs (AMD EPYC).", "r²SCAN+SOC single point with density of states (22 atoms, 48 k-points, 384-point k-mesh for the density of states): 1.9 min on 16 vCPUs (AMD EPYC).", "Together these used 2.6 vCPU-hours."]}}